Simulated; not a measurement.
{"formula": "La3SnSb", "space_group": "Cmmm", "property": "Mössbauer parameters", "of": {"nucleus": "121Sb"}, "method": {"name": "r²SCAN+rVV10", "program": "dft", "known_error": "In our tests its isomer shifts missed 16 measured ones by 0.5 mm/s on average, and its quadrupole couplings missed 83 measured ones of various elements, three of them Sb's, by 10% in the median."}, "notes": ["The parameters are for atoms at rest. Velocities are for the γ ray of 37.13 keV. The coupling is eQVzz, for the ground level's tabulated quadrupole moment Q of −543 mb (Stone, IAEA, INDC(NDS)-0833, 2021).", "The isomer shift is against InSb, from the density at the nucleus by a straight line that is fitted to the measured shifts of 16 sites. In our tests that line put InSb itself at +0.47 mm/s, and not at zero. How well it ranks similar crystals hasn't been tested.", "Spin–orbit coupling is left out, which can move the gradients at and beside Sn and Sb. In our tests it moved some heavy elements' by next to nothing, and Bi's in Bi₂Se₃ by over half."], "values": {"sites": {"Sb": {"isomer_shift_mm_per_s": 1.18, "quadrupole_coupling_mm_per_s": 2.66, "Vzz_1e21_V_per_m2": -6.07, "asymmetry": 0.12, "Vzz_axis": "along a"}}}, "structure": {"cell": {"a": 12.107, "b": 12.323, "c": 4.443}, "sites": [["La", "4e", 0.25, 0.25, 0], ["La", "4h", 0.1553, 0, 0.5], ["La", "4j", 0, 0.3464, 0.5], ["Sn", "4g", 0.3536, 0, 0], ["Sb", "4i", 0, 0.1493, 0]], "relaxed_in": "r²SCAN+rVV10", "starting_structure": "a calculated one, made by putting other elements into a structure from the Materials Project or the Crystallography Open Database and relaxing it with the learned potential PET-OMat"}, "ground_state": {"method": "r²SCAN+rVV10", "program": "dft", "energy_above_hull_meV_per_atom": 21, "magnetic_order": "none"}, "notes_on_the_results": {"notes": ["By Löwdin's projections, Sb's valence shell holds 1.52 s and 3.79 p electrons, of which the p orbital along the axis of Vzz holds 1.30 electrons, and the two across it 1.25 each on average. These counts move charge from anions to cations, so they compare only between sites with like neighbours, and to about 0.03 electron. In our tests an imbalance of under 0.2 electron followed the gradient poorly. In a few test crystals an s electron was worth about −19 mm/s of shift, and a p electron +1."]}, "run_times": {"this_property": ["r²SCAN+rVV10 single point with electric field gradients, 2 runs (10 atoms): 22 s (576 k-points) and 33 s (1,200 k-points) on 16 vCPUs (AMD EPYC).", "r²SCAN+rVV10 single point (10 atoms, 256 k-points): 18 s on 16 vCPUs (AMD EPYC).", "Together these used 19 vCPU-minutes."]}}